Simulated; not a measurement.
{"formula": "Ni2RuIrAl4", "space_group": "R-3m", "property": "magnetic ground state among collinear orders", "method": {"name": "r²SCAN", "program": "dft", "known_error": "On metals of V to Ni other than oxides and halides in our tests, it told rightly whether a magnet has a net moment or is an antiferromagnet in 82 of 96, made strong magnets' net moments 14% too large on average, and gave moments to 13 of 22 that have no magnetic order. Its competing phases and elements may have used any of our builds. Put on one zero, their energies agreed within 0.13 meV per atom in nine of ten, but about one magnetic run in fifty ended in another state."}, "notes": ["The moments are spins alone, and a site's is that within a sphere whose radius is about 0.4 of its atom's shortest bond.", "The values with spin–orbit coupling rest on a further run, with no atom moved and the spins started along c. All the others leave it out.", "Moments that are too large can reverse the polarisation's sign, as they do in iron.", "In our tests r²SCAN made most magnetic metals' net moments too large, a few by over half. A weak moment can be several times too large, and even a large one may not be real."], "caution": "Some of these results are doubtful; see the notes after them.", "structure": {"cell": {"a": 4.151, "c": 20.357}, "sites": [["Ni", "6c", 0, 0, 0.2498], ["Ru", "3a", 0, 0, 0], ["Ir", "3b", 0, 0, 0.5], ["Al", "6c", 0, 0, 0.124], ["Al", "6c", 0, 0, 0.3742]], "relaxed_in": "r²SCAN", "starting_structure": "a calculated one from the Alexandria database"}, "values": {"magnetic_order": "ferromagnetic", "kind_of_order_is_decided_in_this_method": false, "net_moment_μB_per_formula_unit": 0.74, "magnetisation_T": 0.085, "site_moments_μB": {"Ni": 0.26, "Ru": 0.15, "Ir": 0.11}, "spin_polarisation_at_fermi_level_percent": -6, "with_spin_orbit": {"net_spin_moment_μB_per_formula_unit": 0.33}, "without_it_on_the_same_k_points": {"net_spin_moment_μB_per_formula_unit": 0.24}, "list_of_orders": [{"order": "parallel spins", "energy_meV_per_magnetic_atom": 0}, {"order": "no moments", "energy_meV_per_magnetic_atom": 4.4}]}, "ground_state": {"method": "r²SCAN", "program": "dft", "energy_above_hull_meV_per_atom": 58}, "notes_on_the_results": {"notes": ["By their coarse meshes of k-points, the list's energies can be several meV off.", "The polarisation is averaged over about 0.1 eV, and is negative since it favours the minority spin.", "The magnetic order is undecided, since the lowest states are too close to rank with confidence. One of them has no moments, and the values are for another. DFT often gives a metal weak moments that the real one lacks, so this one's may not be real.", "This is the lowest state found from seven collinear starts. The list's distances and energies, per Ni or Ru atom, are from rougher runs with fewer k-points, on the structure relaxed from parallel spins. With the two compared states relaxed and with the full k-points, the best other state lies 2.8 meV per Ni or Ru atom higher.", "Its states at the Fermi level have no value with spin–orbit coupling, since the ground state and the further runs with it and without it don't all have the same net moment, which may or may not be the coupling's doing."]}}